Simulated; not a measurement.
{"formula": "YSb3O9", "space_group": "Cmcm", "property": "large polarons", "method": {"name": "r²SCAN, by Fröhlich's model and Feynman's solution of it, from the band masses, the Born charges and the vibrations at Γ", "program": "dft", "known_error": "In our tests on six simple semiconductors and halides, the electrons' coupling lay within 20% of the value that follows from measurements in five (listed by Devreese, arXiv:cond-mat/0004497) and was half of it in CuCl (whose measured phonon we took from memory), and holes, edges of d or f bands and compounds of Pb, Bi or Po weren't tested."}, "notes": ["Spin–orbit coupling is left out. Where an edge is made of the levels of Sb, other than s levels, it can change that carrier's mass severalfold, and the other values change with the mass.", "Masses are in electron masses, at the polar phonons' energy from each band edge, and α is the Fröhlich coupling. The model leaves out short-range forces, which can trap a carrier whatever its α.", "Here k is in the reciprocal vectors of the cell that is given.", "The remaining notes are on the crystal's structure and ground state.", "The gap in r²SCAN is typically 20 to 30% too narrow, by our tests."], "caution": "Some of these results are doubtful; see the notes after them.", "values": {"electron_frohlich_coupling": 1.77, "electron_polaron_binding_meV": 110, "electron_polaron_mass_m_e": 0.52, "hole_frohlich_coupling": 4.9, "hole_polaron_binding_meV": 319, "hole_polaron_mass_m_e": null, "mean_longitudinal_polar_phonon_meV": 61}, "structure": {"cell": {"a": 6.545, "b": 8.787, "c": 11.465}, "sites": [["Y", "4c", 0, 0.253, 0.25], ["Sb", "4a", 0, 0, 0], ["Sb", "8f", 0, 0.3769, 0.593], ["O", "4c", 0, 0.5472, 0.25], ["O", "8f", 0, 0.1613, 0.6201], ["O", "8f", 0, 0.3932, 0.076], ["O", "16h", 0.194, 0.1161, 0.1031]], "relaxed_in": "r²SCAN", "starting_structure": "a guess, made by putting other elements into another crystal's structure, and relaxing or resizing it with learned potentials"}, "ground_state": {"method": "r²SCAN", "program": "dft", "energy_above_hull_meV_per_atom": 26, "magnetic_order": "none"}, "notes_on_the_results": {"notes": ["ε∞ is 3.89 and ε₀ is 14.2, and 1/ε∞ − 1/ε₀, as a mean over directions, is 0.187. The longitudinal polar modes that screen most lie between 26 and 101 meV. One mean stands for them only roughly.", "Electrons, at Γ: the conductivity mass is 0.37, and α uses ⟨√m⟩² = 0.37. Summed over the polar modes, α is 1.77, and with a mean phonon of 61 meV the length √(ħ/2mω) is 13.0 Å. The polaron is bound by 110 meV, and its mass is 0.52.", "Holes, at the zone-boundary point k = (0, 0, 0.5): the conductivity mass is 2.1, and α uses ⟨√m⟩² = 2.9, over 2 bands. Summed over the polar modes, α is 4.90, and with a mean phonon of 60 meV the length √(ħ/2mω) is 4.7 Å. The polaron is bound by 319 meV, and its mass is 26. With the band's anisotropy, the coupling is taken to add to the polaron's mass as α = 6.85 would in a round band. The bands' mixing, which is left out, would make the polaron heavier. By direction and band, the masses run from about 1.2 to 90 or more, so one mass stands for them only roughly. The polaron's mass counts as no value, since at so strong a coupling it rises steeply with any error in α, and the carrier may trap itself.", "The remaining notes are on the crystal's structure and ground state.", "The crystal lies 26 meV per atom above another structure of this formula, one built by analogy with a form of YTa₃O₉, in space group P2_1/m."]}, "run_times": {"this_property": ["r²SCAN DFPT Γ-point phonons, permittivity and Born charges with their ground state (26 atoms, 48 k-points, further k-points of its own for the field's response): 1.8 min on 16 vCPUs (Intel Xeon).", "r²SCAN single point with band energies, 2 runs (26 atoms, 30 k-points, bands at 56 k-points): 20 to 45 s each on 16 vCPUs (Intel Xeon).", "Together these used 46 vCPU-minutes."]}}